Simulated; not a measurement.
{"formula": "KLiSO4", "space_group": "P6_3", "property": "orbital make-up of the electronic states", "method": {"name": "r²SCAN, with Löwdin's projections of the states", "program": "our DFT code", "known_error": "In our tests on 61 crystals, our DFT code and VASP agreed within 0.05 eV on a centre and 1 point on a share nine times in ten, but another choice of orbitals often changes a share by 10 to 60% of itself, and typically moves a centre by 0.1 eV, or by 0.3 for an early metal's d and 0.7 for a metal's p."}, "notes": ["Our DFT code projects the states on free atoms' orbitals, made orthogonal by Löwdin's method, and our own script averages over energy, so counts and shares are approximate.", "A shell's centre is the mean energy of the middle 80% of its filled states, over all its element's atoms, and its marks are the means around their 10% and 90% points. Its count includes its share of the bonds, so a formally empty shell has one too.", "What a shell has below the lowest energy that is counted, as in the 2s bands of N, O and F, is left out, so its count can be short.", "Energies are from the valence-band top, and states are counted down to −12 eV, or −17 for K 3p. A shell may have gaps between its marks, so its centre is a mean and needn't be a level. Weight in a distant band can pull a mark far out, and the centre too.", "The shares of the highest filled and the lowest empty state are means over any states that are degenerate with them. Those within 0.3 eV can differ, since a flatter band nearby can outweigh that state.", "The remaining notes are on the crystal's structure and ground state.", "The gap in r²SCAN is typically 20 to 30% too narrow, by our tests."], "caution": "Some of these results are doubtful; see the notes after them.", "structure": {"cell": {"a": 5.11, "c": 8.71}, "sites": [["K", "2a", 0, 0, 0], ["Li", "2b", "1/3", "2/3", 0.1871], ["S", "2b", "1/3", "2/3", 0.7983], ["O", "2b", "1/3", "2/3", 0.9683], ["O", "6c", 0.0574, 0.3946, 0.7432]], "relaxed_in": "r²SCAN", "starting_structure": "a measured one from the Crystallography Open Database"}, "values": {"filled_shells": {"K 3p": {"electrons_per_atom": 6.0, "centre_eV": -11.08, "lower_mark_eV": -11.1, "upper_mark_eV": -11.0}, "S 3p": {"electrons_per_atom": 1.2, "centre_eV": -5.92, "lower_mark_eV": -6.1, "upper_mark_eV": -4.1}, "O 2p": {"electrons_per_atom": 5.0, "centre_eV": -2.57, "lower_mark_eV": -6.4, "upper_mark_eV": -0.2}}, "shares_within_0.3_eV_of_the_valence_band_top_percent": {"O 2p": 99, "the rest": 1}, "shares_within_0.3_eV_of_the_conduction_band_bottom_percent": {"O 2p": 2, "the rest": 98}, "shares_of_the_highest_filled_state_percent": {"O 2p": 99, "the rest": 1}, "shares_of_the_lowest_empty_state_percent": {"the rest": 99}}, "ground_state": {"method": "r²SCAN", "program": "our DFT code", "energy_above_hull_meV_per_atom": 0, "magnetic_order": "none"}, "notes_on_the_results": {"notes": ["The highest energy at which K 3p holds most of the states is −10.97 eV, and the next band begins 2.10 eV above that.", "The rest of the states lies in shells that aren't named, such as most elements' outer s, or in no orbital, as between the atoms. At the conduction-band bottom it is so large that the named shells are a poor description. Most metals' empty p shells aren't projected on, so their neighbours' counts and shares take in part of that weight."]}, "run_times": {"this_property": ["Our DFT code, r²SCAN single point with density of states (14 atoms, 108 k-points, 1,183-point k-mesh for the density of states): 16 s on 16 vCPUs (AMD EPYC)."]}}